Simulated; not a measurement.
{"formula": "AlOCl", "space_group": "Pmmn", "property": "Seebeck coefficient against doping and temperature", "of": {"carriers": "holes"}, "method": {"name": "Boltzmann equation at a constant relaxation time, on HSE06's bands with spin–orbit coupling", "program": "The DFT code and BoltzTraP2 26.3.1", "known_error": "In our only tests with gaps over 1 eV in r²SCAN, on three oxides and TiCoSb, whose gaps reach 2.2 eV, it fell short of all 14 measured coefficients, typically by a third. Our tests had bands that were fitted to HSE06's levels at fewer k-points."}, "notes": ["Each mass is that of one parabolic band with as many holes and the same conductivity or Seebeck coefficient.", "The values without an axis are for grains of all orientations side by side.", "While one sign of carrier conducts, the coefficient depends on how the relaxation time changes with energy, and not on its length. The second set of values has scattering in proportion to the density of states, which in doped crystals missed measurements by more, nearly always falling short, and sometimes had the wrong sign.", "Doping only moves the Fermi level in the static crystal's bands, which is crude at 10²¹ per cm³. Phonon drag and polarons are left out, and whether the crystal can be so doped or so heated isn't calculated.", "The remaining notes are on the crystal's structure and ground state.", "The gap in r²SCAN+rVV10 is typically 20 to 30% too narrow, by our tests."], "caution": "Some of these results are doubtful; see the notes after them.", "values": {"net_doping_per_cm3": [1e+18, 1e+19, 1e+20, 1e+21], "seebeck_coefficient_microvolt_per_K": {"300 K": [686, 488, 293, 123], "600 K": [790, 592, 395, 210], "900 K": [845, 647, 449, 256]}, "seebeck_coefficient_with_scattering_by_density_of_states_microvolt_per_K": {"300 K": [644, 446, 252, 80], "600 K": [727, 529, 332, 146], "900 K": [782, 583, 386, 195]}, "seebeck_coefficient_by_axis_microvolt_per_K": {"a": {"300 K": [710, 512, 319, 179], "600 K": [854, 655, 458, 266], "900 K": [890, 692, 494, 294]}, "b": {"300 K": [681, 483, 286, 104], "600 K": [758, 560, 362, 172], "900 K": [808, 609, 412, 219]}, "c": {"300 K": [654, 456, 261, 100], "600 K": [758, 560, 364, 185], "900 K": [850, 651, 455, 272]}}, "conductivity_over_relaxation_time_1e18_per_ohm_m_s": {"300 K": [0.015, 0.15, 1.5, 14], "600 K": [0.015, 0.15, 1.5, 14], "900 K": [0.014, 0.14, 1.4, 14]}, "conductivity_over_relaxation_time_by_axis_1e18_per_ohm_m_s": {"a": {"300 K": [0.01, 0.1, 1.0, 11], "600 K": [0.015, 0.15, 1.5, 17], "900 K": [0.018, 0.18, 1.8, 19]}, "b": {"300 K": [0.033, 0.33, 3.3, 30], "600 K": [0.027, 0.27, 2.7, 25], "900 K": [0.022, 0.22, 2.2, 20]}, "c": {"300 K": [0.0021, 0.021, 0.2, 1.5], "600 K": [0.0015, 0.015, 0.15, 1.4], "900 K": [0.0013, 0.013, 0.13, 1.3]}}, "fermi_level_below_the_valence_band_top_eV": {"300 K": [-0.14, -0.08, -0.02, 0.07], "600 K": [-0.34, -0.22, -0.1, 0.04], "900 K": [-0.56, -0.39, -0.21, -0.01]}, "conductivity_mass_in_electron_masses": {"300 K": [1.9, 1.9, 1.9, 2.0], "600 K": [1.9, 1.9, 1.9, 2.0], "900 K": [2.0, 2.0, 2.0, 2.1]}, "seebeck_mass_in_electron_masses": {"300 K": [4.5, 4.5, 4.5, 4.7], "600 K": [5.0, 5.0, 5.0, 5.2], "900 K": [5.1, 5.1, 5.1, 5.1]}, "highest_power_factor_over_relaxation_time_1e10_W_per_m_K2_s": {"300 K": 22, "600 K": 63, "900 K": 90}, "doping_at_that_power_factor_per_cm3": {"300 K": 1e+21, "600 K": 1e+21, "900 K": 1e+21}, "seebeck_coefficient_at_that_power_factor_microvolt_per_K": {"300 K": 123, "600 K": 210, "900 K": 256}, "gap_of_these_bands_eV": 7.41}, "structure": {"origin_choice": 2, "cell": {"a": 3.142, "b": 3.612, "c": 7.787}, "sites": [["Al", "2a", 0.25, 0.25, 0.1056], ["O", "2b", 0.25, 0.75, 0.0496], ["Cl", "2b", 0.25, 0.75, 0.6797]], "relaxed_in": "r²SCAN+rVV10", "starting_structure": "a calculated one from the Materials Project"}, "ground_state": {"method": "r²SCAN+rVV10", "program": "dft", "energy_above_hull_meV_per_atom": 5, "magnetic_order": "none"}, "notes_on_the_results": {"notes": ["HSE06's levels were calculated at every k-point. A rough fit to them, from r²SCAN's bands, served only to choose the first of those k-points.", "The bands have a gap of 7.41 eV, against a gap of 6.71 eV in r²SCAN with spin–orbit coupling.", "Within 0.3 eV of their top, the valence bands have maxima at a point near k = (0.42, 0, 0.5) (2 valleys), at the zone-boundary point k = (0.5, 0, 0) (one valley, 0.04 eV lower), at the zone-boundary point k = (0, 0, 0.5) (one valley, 0.13 eV lower) and at the zone-boundary point k = (0, 0.5, 0.5) (one valley, 0.19 eV lower). Here k is in the reciprocal axes of the conventional cell. Valleys with a barrier of under 15 meV between them count as one. Where two bands cross, the interpolation can make the crossing look like a valley.", "The sums count the calculated bands' states within 1.2 eV of the band edges, with BoltzTraP2's limit on the Fermi function's argument (fd._FD_XMAX) set to 60. For the second set, our script finds the mean squared velocity at each energy in bins of 0.005 meV, on up to eight randomly shifted k-meshes.", "BoltzTraP2 interpolated the bands from 491 k-points that symmetry leaves distinct, and misses further points near the edges by about 2 meV. As a check, the sums were repeated with those further points in the interpolation, with other random shifts. That changes the given tables of Seebeck coefficients and conductivities by 5% or less, with a coefficient's size taken as at least 86 μV/K and at most 500.", "The highest power factor is sought among the dopings of 10¹⁷ to 10²¹ per cm³ that give the coefficient the carriers' own sign, and leave the Fermi level within 0.5 eV of the gap. At 300, 600 and 900 K it is still rising at one of those limits.", "The remaining notes are on the crystal's structure and ground state.", "An estimate puts this formula's other structure higher. It rests on a stored DFT result in the DFT code's r²SCAN, shifted by a fit to the scale of the DFT code's r²SCAN+rVV10. Only the shift depends on a structure that a learned potential relaxed."]}, "run_times": {"this_property": ["r²SCAN single point, 2 runs (6 atoms): 5 s (100 k-points) and 7 s (400 k-points) on 4 vCPUs (AMD EPYC).", "r²SCAN single point with band energies, 2 runs (6 atoms, 100 k-points): 5 s (bands at 16 k-points) and 7 s (bands at 130 k-points) on 4 vCPUs (AMD EPYC).", "r²SCAN+SOC single point with band energies, 3 runs (6 atoms, 100 k-points): from 7 s (bands at 84 k-points) to 9 s (bands at 212 k-points) on 16 vCPUs (AMD EPYC), summing to 24 s.", "r²SCAN+SOC single point with band energies, 3 runs (6 atoms, 100 k-points): from 8 s (bands at 22 k-points) to 12 s (bands at 45 k-points) on 4 vCPUs (AMD EPYC), summing to 31 s.", "Gaussian-process model of a hybrid's correction to the bands, 3 runs: 1 to 2 s each on 4 vCPUs (AMD EPYC), summing to 5 s.", "HSE06+SOC single point with band energies, 2 runs (6 atoms, 64 k-points, light settings): 26 s (bands at 20 k-points) and 29 s (bands at 28 k-points) on 16 vCPUs (AMD EPYC).", "HSE06+SOC single point with band energies, 2 runs (6 atoms, 64 k-points, light settings): 57 s (bands at 12 k-points) and 13 min (bands at 528 k-points) on 16 vCPUs (Intel Xeon).", "BoltzTraP2, band interpolation and Boltzmann transport, 2 runs (6 atoms, 8 bands): 29 s (531 irreducible k-points) and 34 s (491 irreducible k-points) on 4 vCPUs (AMD EPYC).", "BoltzTraP2, band interpolation and search for valleys (6 atoms, 8 bands, 491 irreducible k-points): 9 s on 4 vCPUs (AMD EPYC).", "Together these used 4.2 vCPU-hours."]}}